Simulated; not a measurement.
{"material": "AlN with Sc on 25% of the cation sites, with the dopants in quasi-random arrangement 4, stress-free", "series": ["AlN with 12 Sc on cation sites, in a cell of 48 formula units, stress-free: the dopants' arrangement changes", "AlN with n Sc on cation sites, in a cell of 48 formula units, with the dopants in quasi-random arrangement 4, stress-free: the number n changes", "AlN with 12 X on cation sites, in a cell of 48 formula units, with the dopants in quasi-random arrangement 4, stress-free: the element X changes"], "method": "Plane-wave PAW DFT in our DFT code, with static nuclei, in a neutral periodic cell of 48 formula units, Al36Sc12N48. Structures were searched with the learned potential PET-MAD, which also proposed the steps, and relaxed on r²SCAN+rVV10's forces at the k-point (¼, ¼, ¼). Values in r²SCAN, PBEsol and LDA are each relaxed again in that functional, on its own lattice, and HSE06's are single points on the r²SCAN+rVV10 structures. Energies, gaps and charges are taken on four k-points that include Γ, after a search for lower electronic states, which also tries spin in the main method, and in the others if the gap is narrow. A gap is between the last filled and the first empty level there, a defect's included. The smooth cutoff is centred at 570 eV, or 510 eV in HSE06. The cell's size and c/a are free, and it keeps its hexagonal or cubic shape. The cations are in one fixed quasi-random arrangement. Coordinations are Hoppe's effective ones, with their weighted bond lengths. The layered structure is the wurtzite's own cell, relaxed with each column's mean buckling held at zero, so it needn't be a minimum. Rock salt and zinc blende have a quasi-random arrangement of their own. Two cells' levels are lined up by the mean electrostatic potential at their N atoms. There is no vibrational, surface or interface energy.", "known_errors": ["The checks against measurements give mean differences, for r²SCAN+rVV10 unless another method is named. Our marks were set beforehand. A value's is in brackets, and changes between compositions or stresses have to be within 50% of their size, with 80% going the right way.", "The lattice constant a, against AlScN and GaScN films: 0.8% off on 13 values (mark 1%); the changes are 31% off; 9 of 9 go the right way. This met our marks.", "The ratio c/a, against AlScN, AlBN, GaScN and ZnMgO films: 0.9% off on 20 values (mark 1.5%); the changes are 33% off; 12 of 12 go the right way. This met our marks.", "The HSE06 gap, against AlScN, AlBN, AlYN and ZnMgO films: 12% off on 13 values (mark 10%); the changes are 39% off; 7 of 8 go the right way. This missed our marks.", "The dopant's share past which rock salt is lower than wurtzite, against where it first appears in films: 33% off on 4 values (mark 25%). This missed our marks. It's 49% against 35 to 40% in AlScN, 37% against 58% in ZnMgO, and 19% against 30% in AlCrN.", "Other dopants weren't checked, nor the effects of vacancies or strain.", "VASP's r²SCAN+rVV10 differs by 1% on 7 energies (of 339 meV per formula unit on average).", "In undoped crystals, on 33 energies (of 350 meV per formula unit on average), the differences from the RPA are 3% for r²SCAN+rVV10, 5% for r²SCAN, 9% for PBEsol, 6% for LDA and 4% for HSE06.", "A doped cell's stress-free phases are searched twice, the second time harder. So a lower form may remain.", "Another quasi-random arrangement of the dopants changed 36 energies between phases by 5% on average, and 27 meV per formula unit at most."], "energy_over_the_wurtzite_phase_meV_per_formula_unit": {"layered hexagonal (held flat)": {"r²SCAN+rVV10": 108.0, "r²SCAN": 118.7, "PBEsol": 72.0, "LDA": 63.4, "HSE06": 106.1, "methods_agree_on_the_sign": "yes"}, "rock salt": {"r²SCAN+rVV10": 153.4, "r²SCAN": 198.1, "PBEsol": 70.8, "LDA": 49.5, "HSE06": 156.0, "methods_agree_on_the_sign": "yes"}, "zinc blende": {"r²SCAN+rVV10": 96.2, "r²SCAN": 95.4, "PBEsol": 90.4, "LDA": 93.3, "HSE06": 100.1, "methods_agree_on_the_sign": "yes"}}, "lowest_of_these": {"r²SCAN+rVV10": "wurtzite", "r²SCAN": "wurtzite", "PBEsol": "wurtzite", "LDA": "wurtzite", "HSE06": "wurtzite"}, "changes": {"from": "AlN with Sc on 25% of the cation sites, stress-free", "the wurtzite phase's own energy, in meV per formula unit": {"r²SCAN+rVV10": 5.2, "r²SCAN": 5.2, "PBEsol": 4.4, "LDA": 4.6, "HSE06": 5.2, "methods_agree_on_the_sign": "yes"}, "the layered hexagonal (held flat) phase's energy over the wurtzite phase's, in meV per formula unit": {"r²SCAN+rVV10": -3.6, "r²SCAN": -3.6, "PBEsol": -2.8, "LDA": -3.0, "HSE06": -3.6, "methods_agree_on_the_sign": "yes"}, "the rock salt phase's energy over the wurtzite phase's, in meV per formula unit": {"r²SCAN+rVV10": -4.3, "r²SCAN": -4.3, "PBEsol": -3.7, "LDA": -3.9, "HSE06": -4.3, "methods_agree_on_the_sign": "yes"}, "the zinc blende phase's energy over the wurtzite phase's, in meV per formula unit": {"r²SCAN+rVV10": -3.6, "r²SCAN": -3.5, "PBEsol": -3.0, "LDA": -3.2, "HSE06": -3.6, "methods_agree_on_the_sign": "yes"}, "the wurtzite phase's gap, in eV": {"r²SCAN+rVV10": 0.02, "r²SCAN": 0.02, "PBEsol": 0.05, "LDA": 0.05, "HSE06": 0.02, "methods_agree_on_the_sign": "too close to tell"}, "the wurtzite phase's last filled and first empty levels, in eV": {"HSE06": [-0.01, 0.02]}}, "phases": {"wurtzite": {"search": "PET-MAD relaxed 51 starts, of which 51 kept this phase, and r²SCAN+rVV10 refined 2.", "r²SCAN+rVV10": {"a_A": 3.22, "c_A": 4.999, "c_over_a": 1.552, "mean_u": 0.3908, "least_and_most_buckling_of_a_column_A": [0.34, 0.62], "volume_per_cation_site_A3": 22.45, "by_element": {"Al": {"coordination": 4.0, "bond_A": 1.902, "bader_charge_e": 2.5}, "Sc": {"coordination": 4.0, "bond_A": 2.068, "bader_charge_e": 1.88}, "N": {"coordination": 3.8, "bond_A": 1.93, "bader_charge_e": -2.34}}}, "r²SCAN": {"a_A": 3.223, "c_A": 5.012}, "PBEsol": {"a_A": 3.226, "c_A": 4.992}, "LDA": {"a_A": 3.202, "c_A": 4.944}, "gap_eV": {"r²SCAN+rVV10": 3.95, "r²SCAN": 3.99, "PBEsol": 3.48, "LDA": 3.45, "HSE06": 4.83}}, "layered hexagonal (held flat)": {"r²SCAN+rVV10": {"a_A": 3.393, "c_A": 4.25, "c_over_a": 1.252, "mean_u": 0.5, "least_and_most_buckling_of_a_column_A": [0.0, 0.0], "volume_per_cation_site_A3": 21.18, "by_element": {"Al": {"coordination": 4.6, "bond_A": 1.967, "bader_charge_e": 2.52}, "Sc": {"coordination": 4.9, "bond_A": 2.101, "bader_charge_e": 1.88}, "N": {"coordination": 4.6, "bond_A": 1.995, "bader_charge_e": -2.36}}}, "r²SCAN": {"a_A": 3.397, "c_A": 4.256}, "PBEsol": {"a_A": 3.4, "c_A": 4.242}, "LDA": {"a_A": 3.374, "c_A": 4.201}, "gap_eV": {"r²SCAN+rVV10": 2.13, "r²SCAN": 2.15, "PBEsol": 1.73, "LDA": 1.67, "HSE06": 2.99}, "last_filled_and_first_empty_levels'_shifts_from_the_wurtzite_phase_eV": {"HSE06": [1.35, -0.49]}}, "rock salt": {"search": "PET-MAD relaxed 51 starts, of which 51 kept this phase, and r²SCAN+rVV10 refined 2.", "r²SCAN+rVV10": {"a_A": 4.17, "volume_per_cation_site_A3": 18.12, "by_element": {"Sc": {"coordination": 5.9, "bond_A": 2.151, "bader_charge_e": 1.89}, "Al": {"coordination": 5.9, "bond_A": 2.055, "bader_charge_e": 2.53}, "N": {"coordination": 5.8, "bond_A": 2.075, "bader_charge_e": -2.37}}}, "r²SCAN": {"a_A": 4.175}, "PBEsol": {"a_A": 4.171}, "LDA": {"a_A": 4.136}, "gap_eV": {"r²SCAN+rVV10": 2.15, "r²SCAN": 2.17, "PBEsol": 1.65, "LDA": 1.59, "HSE06": 2.96}, "last_filled_and_first_empty_levels'_shifts_from_the_wurtzite_phase_eV": {"HSE06": [1.09, -0.78]}}, "zinc blende": {"search": "PET-MAD relaxed 51 starts, of which 51 kept this phase, and r²SCAN+rVV10 refined 2.", "r²SCAN+rVV10": {"a_A": 4.49, "volume_per_cation_site_A3": 22.63, "by_element": {"Sc": {"coordination": 4.0, "bond_A": 2.064, "bader_charge_e": 1.86}, "Al": {"coordination": 4.0, "bond_A": 1.907, "bader_charge_e": 2.48}, "N": {"coordination": 3.9, "bond_A": 1.934, "bader_charge_e": -2.33}}}, "r²SCAN": {"a_A": 4.496}, "PBEsol": {"a_A": 4.494}, "LDA": {"a_A": 4.458}, "gap_eV": {"r²SCAN+rVV10": 3.44, "r²SCAN": 3.47, "PBEsol": 2.94, "LDA": 2.94, "HSE06": 4.21}, "last_filled_and_first_empty_levels'_shifts_from_the_wurtzite_phase_eV": {"HSE06": [-0.19, -0.82]}}}, "r²SCAN+rVV10_structure_of_the_wurtzite_phase": {"cell_A": [[9.661, 0.0, 0.0], [0.0, 11.156, 0.0], [0.0, 0.0, 9.998]], "fractional_positions": {"Al": "0.0007 0.0009 0.9980; 0.1586 0.2516 0.0051; 0.0043 0.1660 0.2491; 0.1664 0.4215 0.2534; 0.0012 0.9963 0.5040; 0.0047 0.1668 0.7532; 0.1625 0.4158 0.7512; 0.0008 0.4985 0.0010; 0.1604 0.7514 0.0016; 0.0056 0.6633 0.2515; 0.1660 0.9187 0.2538; 0.0049 0.5044 0.5025; 0.1651 0.7506 0.4995; 0.0036 0.6654 0.7511; 0.1599 0.9131 0.7484; 0.3282 0.1667 0.2541; 0.4880 0.4152 0.2593; 0.3302 0.9955 0.5079; 0.4922 0.2511 0.5065; 0.3239 0.1692 0.7494; 0.4944 0.4218 0.7462; 0.4989 0.7526 0.9948; 0.3275 0.6661 0.2547; 0.3270 0.5056 0.5049; 0.4962 0.7487 0.5076; 0.3288 0.6725 0.7488; 0.5022 0.9118 0.7538; 0.6742 0.9977 0.0006; 0.8453 0.2483 0.0000; 0.8468 0.4138 0.2529; 0.8422 0.2513 0.5034; 0.8432 0.4180 0.7511; 0.8403 0.7483 0.9949; 0.8387 0.7483 0.5075; 0.6681 0.6687 0.7517; 0.8375 0.9125 0.7557", "Sc": "0.1639 0.2514 0.4897; 0.3234 0.9973 0.9867; 0.4944 0.2498 0.9929; 0.3262 0.5080 0.9941; 0.4897 0.9141 0.2446; 0.6693 0.1787 0.2474; 0.6683 0.9957 0.4965; 0.6714 0.1684 0.7421; 0.6728 0.4982 0.9955; 0.6666 0.6638 0.2456; 0.8461 0.9120 0.2416; 0.6694 0.4948 0.4941", "N": "0.0164 0.0079 0.1861; 0.1663 0.2550 0.2037; 0.9873 0.1544 0.4380; 0.1666 0.4322 0.4422; 0.9988 0.0010 0.6950; 0.1637 0.2515 0.6959; 0.0027 0.1632 0.9432; 0.1535 0.4106 0.9410; 0.0044 0.5014 0.1918; 0.1658 0.7518 0.1958; 0.0003 0.6666 0.4434; 0.1660 0.9162 0.4466; 0.0028 0.5034 0.6925; 0.1639 0.7507 0.6889; 0.0027 0.6616 0.9412; 0.1461 0.9071 0.9353; 0.3176 0.0080 0.1938; 0.4815 0.2564 0.1995; 0.3432 0.1556 0.4455; 0.4803 0.4128 0.4503; 0.3313 0.9980 0.7041; 0.4842 0.2564 0.6984; 0.3133 0.1731 0.9365; 0.4973 0.4219 0.9325; 0.3299 0.5029 0.2028; 0.4846 0.7392 0.1824; 0.3323 0.6687 0.4467; 0.4854 0.9085 0.4529; 0.3273 0.5052 0.6989; 0.4988 0.7472 0.6977; 0.3284 0.6869 0.9361; 0.5131 0.9155 0.9456; 0.6685 0.0011 0.1947; 0.8541 0.2564 0.1882; 0.6668 0.1832 0.4635; 0.8553 0.4108 0.4419; 0.6696 0.9858 0.7025; 0.8521 0.2574 0.6916; 0.6823 0.1623 0.9544; 0.8486 0.4089 0.9396; 0.6670 0.4796 0.2136; 0.8487 0.7368 0.1817; 0.6672 0.6780 0.4539; 0.8485 0.9066 0.4489; 0.6703 0.4994 0.7069; 0.8379 0.7475 0.6993; 0.6688 0.6788 0.9435; 0.8379 0.9150 0.9497"}}, "run_times": ["one phase's search with PET-MAD, and its r²SCAN+rVV10 relaxations in our DFT code, 6 runs (96 atoms): 66 to 277 s each on 8 vCPUs (AMD EPYC, Intel Xeon).", "one route's r²SCAN+rVV10 relaxations and elastic bands in our DFT code, with starts and steps from PET-MAD (96 atoms): 1,312 s on 8 vCPUs (Intel Xeon).", "r²SCAN+rVV10 single points in our DFT code, with a search for lower electronic states and Bader charges (96 atoms): 778 s on 8 vCPUs (Intel Xeon).", "the phases, bands and saddle relaxed again in r²SCAN, in our DFT code, with steps from PET-MAD (96 atoms): 492 s on 8 vCPUs (Intel Xeon).", "r²SCAN single points in our DFT code, with a search for lower electronic states (96 atoms): 564 s on 8 vCPUs (Intel Xeon).", "the phases, bands and saddle relaxed again in PBEsol, in our DFT code, with steps from PET-MAD (96 atoms): 609 s on 8 vCPUs (Intel Xeon).", "PBEsol single points in our DFT code, with a search for lower electronic states (96 atoms): 144 s on 8 vCPUs (Intel Xeon).", "the phases, bands and saddle relaxed again in LDA, in our DFT code, with steps from PET-MAD (96 atoms): 416 s on 8 vCPUs (Intel Xeon).", "LDA single points in our DFT code, with a search for lower electronic states (96 atoms): 69 s on 8 vCPUs (Intel Xeon).", "HSE06 single points in our DFT code, with a search for lower electronic states (96 atoms): 989 s on 16 vCPUs (Intel Xeon)."]}